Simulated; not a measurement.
{"formula": "Tb2RuB6", "space_group": "Pbam", "property": "optical response and colour of a metal", "method": {"name": "r²SCAN", "program": "our DFT code", "known_error": "In our tests on 21 metals, its reflectance near 633 nm missed the measured one by 4 percentage points in the median, but by 19 to 28 in copper, TiN and AuAl₂, and in an earlier test by 38 in VN."}, "notes": ["The spectrum is that of independent particles, without local fields or spin–orbit coupling. The free electrons' damping isn't calculated, but taken as 0.1 eV. The transitions between bands are smeared by 0.1 eV, and their lifetimes, which would smooth peaks and dips, are left out.", "A reflectance is a flat surface's at normal incidence, and the colour is that of its mirror reflection in daylight. They and ε are means over polarisations. The film is free-standing and has that mean ε, and the sunlight is AM1.5G. The sphere is far smaller than the wavelength, and a value for a range is a mean over photon energy.", "The 4f electrons of Tb are held in the core, so every transition from or to them is missing.", "The lowest plasmon is taken as the first energy at which ε₁ rises through zero with an ε₂ under 2, or under 5 if that zero is sharp. The strongest peak of energy loss can lie far higher. Over 8 eV ε₁ often grazes zero, so the plasmon can be many eV wide, and another zero could have counted. Its energy hasn't been tested against measurement.", "The remaining notes are on the crystal's structure and ground state.", "Tb is calculated as trivalent, with its 4f electrons held in the core, so their moment and levels are left out. Its PAW file is pslibrary's, regenerated with an added f projector that was set by agreement with VASP."], "structure": {"cell": {"a": 9.169, "b": 11.527, "c": 3.676}, "sites": [["Tb", "4g", 0.056, 0.1272, 0], ["Tb", "4g", 0.1766, 0.4138, 0], ["Ru", "4g", 0.1379, 0.6786, 0], ["B", "4h", 0.0152, 0.2871, 0.5], ["B", "4h", 0.054, 0.5677, 0.5], ["B", "4h", 0.1129, 0.9687, 0.5], ["B", "4h", 0.1327, 0.814, 0.5], ["B", "4h", 0.2099, 0.2328, 0.5], ["B", "4h", 0.2468, 0.5802, 0.5]], "relaxed_in": "r²SCAN", "starting_structure": "a calculated one from the Materials Project"}, "values": {"unscreened_plasma_energy_of_free_electrons_eV": 1.67, "least_unscreened_plasma_energy_over_polarisations_eV": 1.27, "polarisation_of_plasmon_and_onset": "along a", "lowest_plasmon_eV": 19.59, "interband_onset_eV": null, "reflectance_percent": {"450 nm": 45, "550 nm": 48, "633 nm": 47, "650 nm": 47}, "permittivity_at_633_nm": {"ε1": 14, "ε2": 17}, "interband_ε2": {"0.5 eV": 13, "0.75 eV": 8.0, "1 eV": 12, "1.25 eV": 15, "1.5 eV": 17, "2 eV": 17, "3 eV": 16, "5 eV": 8.8}, "colour_CIELAB": {"L*": 75, "a*": -2, "b*": 2, "C*": 3}, "sunlight_absorbed_by_an_opaque_piece_percent": 54, "daylight_through_a_10_nm_film_percent": 23, "width_of_hyperbolic_range_eV": 0.0, "absorption_of_a_small_sphere_in_water_um2_per_um3": {"400 to 700 nm": 11, "700 to 1350 nm": 3.1}, "mean_interband_ε2_from_800_to_2500_nm": 13}, "ground_state": {"method": "r²SCAN", "program": "our DFT code", "energy_above_hull_meV_per_atom": 0, "magnetic_order_without_4f_moments": "none"}, "notes_on_the_results": {"notes": ["The free electrons' plasma energy is 1.67 eV (1.9 along a, 1.8 along b and 1.3 along c). The plasmon is given for light polarised along a, where the crystal conducts best. That polarisation's ε₁ first rises through zero at 0.41 eV, but with an ε₂ of 25 that is too damped to count as a plasmon. The lowest zero that is sharp, or has little loss, is the plasmon at 19.59 eV.", "Up to 8 eV, the mean ε₂ of the transitions between bands has a local peak of 19 at 2.3 eV. For light polarised along a, the ε₂ of the transitions between bands is already over 1 at 0.3 eV, the lowest energy that is looked at, so no onset is given. A clear window, in which it stays under 1 just above the plasmon, is looked for only where the plasmon lies under 5 eV.", "At 633 nm, depending on the polarisation, it reflects 46% along a, 47% along b and 48% along c, a contrast of 2 points.", "The absorption of a small sphere of it in water has no strong, clear peak between 0.5 and 5 eV, but rises to 38 μm² per μm³ by 5 eV. The sphere's plasmon needs ε₁ near −3.5 and a small ε₂.", "From 7.17 eV to 8 eV, the highest that is looked at, ε₁ is negative for one polarisation and positive for another, and that is the widest of several such stretches. But to count as hyperbolic it has to be larger in size than ε₂ in both, and no such range is 0.05 eV wide. Within that stretch it comes nearest at 7.99 eV, where ε is 0.66 + 8.2i along a, 1.5 + 7.2i along b and −0.37 + 7.2i along c."]}, "run_times": {"this_property": ["Our DFT code, r²SCAN single point with independent-particle optics (36 atoms, 162 k-points, 302 bands, k·p interpolation between the k-points): 2.0 min on 16 vCPUs (AMD EPYC)."]}}